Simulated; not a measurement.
{"formula": "TlAgSe2", "space_group": "P6_3/mcm", "property": "relaxed structure and ground state", "method": {"name": "vdW-DF3-opt2", "program": "VASP 6.6.1", "in_general": "The crystal is relaxed with density functional theory in VASP, a plane-wave PAW code, using vdW-DF3-opt2, a nonlocal van der Waals functional, with spin. DFT starts from a learned potential's guess (PET-MAD or PET-OMat) where that lies near the starting structure, and from the starting structure too where the guess goes far. A few collinear magnetic orders are tried wherever a moment survives, and the relaxation keeps the starting symmetry unless such an order lowers it. All this is at 0 K, for perfectly ordered crystals, without zero-point energy, spin–orbit coupling or a Hubbard U. VASP gives the energies, forces and stresses, and our own optimiser moves the atoms and the cell, with the stress corrected for the finite cutoff."}, "caution": "Some of these results are doubtful; see the notes after them.", "values": {"volume_Å3_per_atom": 28.2, "density_g_per_cm3": 6.92, "formation_energy_eV_per_atom": 0.112, "band_gap_eV": 0.0, "magnetic_order": "none"}, "structure": {"cell": {"a": 10.202, "c": 7.508}, "sites": [["Tl", "2a", 0, 0, 0.25], ["Tl", "4c", "1/3", "2/3", 0.25], ["Ag", "6g", 0.2881, 0, 0.25], ["Se", "12i", 0.2009, 0.4018, 0]], "relaxed_in": "vdW-DF3-opt2", "starting_structure": "a measured one from the Crystallography Open Database", "before_relaxation": {"space_group": "P-31m", "cell": {"a": 9.7, "c": 8.25}, "sites": [["Tl", "2e", 0, 0, 0.242], ["Tl", "4h", "1/3", "2/3", 0.242], ["Ag", "6k", 0.35, 0, 0.242], ["Se", "6i", 0.142, 0.858, 0], ["Se", "6j", 0.142, 0.858, 0.5]]}}, "measured": ["The calculation began from the structure of COD 1509541 (Kristallografiya 10 199 1965)."], "notes_on_the_results": {"notes": ["Relaxed TlAgSe₂: space group P6_3/mcm, 24 atoms in the primitive cell, 28.20 Å³ per atom, 6.92 g/cm³", "The crystal began in space group P-31m with 24 atoms in the primitive cell, and ended within 0.03 Å of this higher symmetry.", "Neighbours: Tl1 has 3 Ag at 2.94 Å and 2 Tl at 3.75 Å. Tl2 has 6 Se at 3.00 Å and 3 Ag at 3.65 Å [TlSe₆ trigonal prism]. Ag has 4 Se at 2.59 Å and 3 Tl (1 at 2.94 and 2 at 3.65 Å) [AgSe₄, all to one side, with angles of 87, 93 and 174°]. Se has 2 Ag at 2.59 Å (134° apart) and 2 Tl at 3.00 Å.", "DFT ends in this structure both from the starting structure and from a learned potential's guess.", "Formation energy: 0.112 eV per atom, from hcp Tl (space group P6_3/mmc), fcc Ag (space group Fm-3m) and trigonal Se (space group P3_121).", "Magnetism: no moments. No lower state came from starting with parallel spins.", "Band gap (vdW-DF3-opt2): none, so it is a metal. The density of states at the Fermi level, averaged over about 0.1 eV, is 0.63 per eV per atom."], "on_the_method": {"caveats": ["This structure dates from 1965 and is probably wrong: it has flat rings of six Se, and most of its Tl has no bond to Se."]}}, "run_times": {"this_calculation": ["The learned potential PET-MAD, first guess at the structure, which DFT may not use (24 atoms): 13 s on 4 vCPUs (AMD EPYC).", "VASP, vdW-DF3-opt2 single point, 4 runs (24 atoms, light settings): from 86 s (12 k-points, spin-polarised) to 5.3 min (45 k-points, spin-polarised) on 32 vCPUs, summing to 12 min.", "The learned potential PET-OMat, finite-difference Hessian to precondition DFT's relaxation, 6 runs (24 atoms): 8 to 12 s each on 4 vCPUs (AMD EPYC), summing to 62 s.", "VASP, vdW-DF3-opt2 relaxation, 6 runs (24 atoms): from 5.0 min (12 k-points, 3 steps) to 23 min (12 k-points, 22 steps) on 32 vCPUs, summing to 88 min.", "VASP, vdW-DF3-opt2 single point with band energies (24 atoms, 81 k-points, bands at 44 k-points): 11 min on 32 vCPUs (AMD EPYC).", "Together these used 59 vCPU-hours."]}}